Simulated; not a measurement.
{"formula": "Ca3CeTh2P6", "space_group": "C2/m", "property": "effective masses", "method": {"name": "r²SCAN+rVV10 without spin–orbit coupling or phonons, as the bare bands' conductivity masses, averaged over each edge's carriers at 300 K", "program": "The DFT code and BoltzTraP2 26.3.1"}, "notes": ["A carrier's mass is the harmonic mean over directions.", "The distance to the next band is the least at one k-point, among the states within 0.1 eV of the edge.", "Spin–orbit coupling splits a degenerate valence top, and can make the holes' density-of-states mass lighter.", "In reality an actinide's 5f bands are much changed by spin–orbit coupling and by correlation, which are left out, so the figures for any edge that is made of them are only a rough guide.", "Coordinates of k are in the reciprocal axes of the conventional cell.", "The remaining notes are on the crystal's structure and ground state.", "r²SCAN leaves the 4f electron of trivalent Ce at the Fermi level, which can make an insulator a metal. A partly filled 4f shell has several states in r²SCAN, and a calculation can end in one that is up to 0.1 eV per atom above the lowest."], "caution": "Some of these results are doubtful; see the notes after them.", "values": {"electron_mass_mₑ": 8.3, "electron_masses_by_direction_mₑ": {"at 5° from the normal to the ab plane": 7.2, "along b": 8.7, "at 5° from a": 9.4}, "electron_density_of_states_mass_mₑ": 9.8, "effective_density_of_conduction_states_at_300_K_per_cm3": 7.7e+20, "conduction_bottom_at": "zone-boundary point k = (0.5, 0.5, −0.5)", "distance_to_the_next_conduction_band_eV": 0.0, "hole_mass_mₑ": 0.95, "hole_masses_by_direction_mₑ": {"along b": 0.89, "along a": 0.89, "normal to the ab plane": 1.1}, "hole_density_of_states_mass_mₑ": 1.4, "effective_density_of_valence_states_at_300_K_per_cm3": 4.3e+19, "valence_top_at": "Γ", "distance_to_the_next_valence_band_eV": 0.0}, "structure": {"cell": {"a": 7.218, "b": 12.501, "c": 7.106, "beta": 109.79}, "sites": [["Ca", "2a", 0, 0, 0], ["Ca", "4g", 0, 0.3333, 0], ["Ce", "2d", 0, 0.5, 0.5], ["Th", "4h", 0, 0.1666, 0.5], ["P", "4i", 0.2498, 0, 0.737], ["P", "8j", 0.244, 0.3353, 0.7378]], "relaxed_in": "r²SCAN+rVV10", "starting_structure": "a calculated one from the Alexandria database"}, "ground_state": {"method": "r²SCAN+rVV10", "program": "dft", "energy_above_hull_meV_per_atom": 1, "magnetic_order": "none"}, "notes_on_the_results": {"notes": ["Two bands meet at the valence top, to within 5 meV.", "HSE06 puts the conduction bottom at zone-boundary point k = (0, 1, 0), so the electrons' masses may differ from these.", "The conduction band may be cerium's 4f, which r²SCAN misplaces.", "The remaining notes are on the crystal's structure and ground state.", "At its size, the gap in r²SCAN+rVV10 is typically 20 to 40% too narrow, by our tests, and can be under half the real one.", "Its Ce comes out tetravalent, with no moment, which is doubtful in a compound without N, O, F or Cl: in our tests Ce was trivalent in all 30 such compounds that had a gap and a measured structure, though most of their formulas ask for that. So the real crystal, if it exists, may have moments on Ce, and then a narrower gap or none, whatever the method's usual error."], "on_the_method": {"known_error": "We have no test on bands as narrow as its electrons', whose masses depend strongly on the functional, and whose real carriers often hop as small polarons."}}, "run_times": {"this_property": ["r²SCAN+rVV10 single point with band energies, 6 runs (12 atoms, 100 k-points): from 12 s (bands at 63 k-points) to 36 s (bands at 268 k-points) on 16 vCPUs, summing to 2.2 min.", "BoltzTraP2, band interpolation and Boltzmann transport (12 atoms, 15 bands, 693 irreducible k-points): 40 s on 4 vCPUs (AMD EPYC).", "Together these used 38 vCPU-minutes."]}}